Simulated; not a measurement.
{"formula": "Ag2TeS3", "space_group": "Cc", "property": "point defect", "of": {"defect": "interstitial S"}, "method": {"name": "DD-RSH-CAM supercell at one k-point, with the atoms held where r²SCAN left them after a search in PBEsol, and corrected for its size", "program": "VASP 6.6.1, with our DFT code for the band gap and the permittivities, and pydefect 0.10.1 for the correction"}, "notes": ["Charges from +2 to −2 were calculated, in a supercell of 48 atoms whose images lie 11.4 Å apart. There, at one mean-value k-point, away from Γ, VASP relaxed 16 defect structures with PBEsol, and then, with r²SCAN, the best at each charge that the defect held. A relaxation stops, often at its first step in the second functional, once it is predicted to gain under 4 meV more in the first or 8 meV in the second, and that gain is counted. One that runs out of steps may have up to 50 meV left. The size correction (after Kumagai and Oba) uses a static permittivity of 10.0 to 14.6 by axis.", "Each charge's spin was chosen at a k-point that splits degenerate levels, and in PBEsol unless another came close there, so a higher one may be the true one. Only its likeliest places were calculated, so a lower one may have been missed. Only the nearest neighbours are listed, so longer bonds may be left out.", "The remaining notes are on the crystal's structure and ground state.", "r²SCAN puts Cu's and Ag's filled d levels too high, so such a compound's gap is typically 0.6 to 1.1 eV too narrow, and can close."], "caution": "Some of these results are doubtful; see the notes after them.", "structure": {"cell": {"a": 6.832, "b": 11.562, "c": 7.987, "beta": 115.79}, "sites": [["Ag", "4a", 0, 0.0499, 0], ["Ag", "4a", 0.004, 0.2808, 0.455], ["Te", "4a", 0.0149, 0.3954, 0.9857], ["S", "4a", 0.2308, 0.2287, 0.1007], ["S", "4a", 0.2598, 0.4601, 0.6801], ["S", "4a", 0.281, 0.128, 0.6375]], "relaxed_in": "r²SCAN", "starting_structure": "a measured one from the Crystallography Open Database"}, "values": {"host_band_gap_eV": 2.58, "stable_charges": [1, 0, -1, -2], "transition_levels": [{"charges": "+1/0", "above_valence_band_eV": 0.78, "below_conduction_band_eV": 1.8}, {"charges": "0/-1", "above_valence_band_eV": 1.93, "below_conduction_band_eV": 0.65}, {"charges": "-1/-2", "above_valence_band_eV": 2.44, "below_conduction_band_eV": 0.15}]}, "ground_state": {"method": "r²SCAN", "program": "our DFT code", "energy_above_hull_meV_per_atom": 0, "magnetic_order": "none"}, "notes_on_the_results": {"notes": ["VASP then ran DD-RSH-CAM on five of the defect's structures and on the perfect cell, with the atoms held. Those are the states that were stable in r²SCAN or might become so, and the hybrid hasn't tested any other charge. The valence-band top is the perfect cell's highest level, moved by r²SCAN's step from its k-point to the true top, and the gap of 2.6 eV is DD-RSH-CAM's by our DFT code. These values leave out spin–orbit coupling, which narrows the ground state's gap by 0.04 eV. DD-RSH-CAM's share of exact exchange falls from 100% at short range to 13% at long range, which is the inverse of the crystal's electronic permittivity, and is half way between at 0.4 Å.", "As the Fermi level rises through the gap, the defect's charge goes from +1 to 0, then −1, then −2. (+1/0) lies 0.78 eV above the valence-band top and 1.80 eV below the conduction-band bottom. (0/−1) lies 1.93 eV above the valence-band top and 0.65 eV below the conduction-band bottom. (−1/−2) lies 2.44 eV above the valence-band top and 0.15 eV below the conduction-band bottom.", "Counting from the valence-band top, the study from r²SCAN's energies, in HSE06's gap of 2.3 eV, has (+2/+1) at 0.19 eV; (+1/0) at 0.77 eV; (0/−1) at 1.53 eV; (−1/−2) at 2.19 eV. That puts (+2/+1) 2.09 eV, (+1/0) 1.50 eV, (0/−1) 0.74 eV and (−1/−2) 0.08 eV below HSE06's conduction-band bottom.", "At a charge of −2, it has 1 S at 2.11 Å and 1 Ag at 2.45 Å, and one S atom has moved 1.3 Å away from it. At a charge of −1, with one unpaired electron and 61% of the atoms' spin on one Te and one S, it has 1 S at 2.01 Å, and one S atom has moved 0.9 Å away from it. At a charge of 0, it has 1 S at 1.99 Å, and 2 Ag atoms have moved 0.6 to 0.7 Å away from it. At a charge of +1, with one unpaired electron and 55% of the atoms' spin on two S, it has 1 S at 1.96 Å.", "At a charge of +1, DD-RSH-CAM leaves a force of 1.0 eV/Å, net of any in the perfect cell, on an atom, so that state might gain up to some tenths of an eV by relaxing.", "That near the conduction-band bottom, and at so high a charge, (−1/−2) may not lie in the gap at all, given the error of the correction for the cell's size.", "In the study in r²SCAN, the last electron at a charge of −2 is bound hardly more deeply, if at all, than one that traps itself in the perfect crystal, which gains perhaps 0.16 eV with its self-interaction avoided. So it may belong or pass to the host, and that charge may not be stable."], "on_the_method": {"known_error": "This sort of defect wasn't checked systematically, but donors' levels deeper than 0.1 eV were 0.4 eV from measured ones on average, and anion vacancies' 0.2 eV."}}, "run_times": {"this_property": ["Our DFT code, r²SCAN DFPT permittivity and Born charges with their ground state (12 atoms, 63 k-points, further k-points of its own for the field's response): 45 s on 16 vCPUs (AMD EPYC).", "Our DFT code, RPA@r²SCAN dielectric matrix at one q-point with its ground state (12 atoms, 3 k-points, 1,185 empty bands, 150 eV screening cutoff): 53 s on 16 vCPUs (Intel Xeon).", "Our DFT code, DD-RSH-CAM single point (12 atoms, 36 k-points): 2.3 min on 16 vCPUs (Intel Xeon).", "Our DFT code, DD-RSH-CAM's screened stand-in single point with band energies (12 atoms, 36 k-points, bands at 3 k-points): 2.8 min on 16 vCPUs (Intel Xeon).", "Our DFT code, r²SCAN single point (12 atoms, 36 k-points): 12 s on 4 vCPUs (Intel Xeon).", "Our DFT code, HSE06 single point with band energies (12 atoms, 36 k-points, bands at 3 k-points): 1.9 min on 16 vCPUs (Intel Xeon).", "Our DFT code, r²SCAN single point with band energies (12 atoms, 84 k-points, bands at 4 k-points): 25 s on 4 vCPUs (Intel Xeon).", "Our DFT code, r²SCAN DFPT Γ-point phonons, permittivity and Born charges with their ground state (12 atoms, 63 k-points, further k-points of its own for the field's response): 84 s on 16 vCPUs (AMD EPYC).", "pydefect, finite-size charge corrections, 19 runs: 2 to 4 s each on 4 vCPUs, summing to 53 s.", "Its runs, timed or not, include those on the perfect crystal, and the semilocal search for the defect's structures."]}}